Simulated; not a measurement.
{"formula": "NiPdGe", "space_group": "P4/nmm", "property": "band gap", "method": {"name": "HSE06, without phonons or spin–orbit coupling", "program": "dft", "known_error": "In our tests HSE06 closed several narrow gaps, of up to 0.3 eV, and an optical one of 0.75 eV. A zero can also be false where the real crystal has a lower symmetry."}, "caution": "The crystal's structure or ground state is in some doubt; see the notes after the results.", "values": {"band_gap_eV": 0.0}, "structure": {"origin_choice": 2, "cell": {"a": 3.609, "c": 6.215}, "sites": [["Ni", "2a", 0.75, 0.25, 0], ["Pd", "2c", 0.25, 0.25, 0.3603], ["Ge", "2c", 0.25, 0.25, 0.756]], "relaxed_in": "r²SCAN", "starting_structure": "a calculated one from the Materials Project"}, "ground_state": {"method": "r²SCAN", "program": "dft", "energy_above_hull_meV_per_atom": 0, "band_gap_eV": 0.0, "magnetic_order": "none"}, "notes_on_the_results": {"notes": ["The remaining notes are on the crystal's structure and ground state.", "Learned potentials relaxed some other structures of this formula and put them higher, and DFT didn't calculate them, so one may still be lower."]}, "run_times": {"this_property": ["HSE06 single point with band energies (6 atoms, 216 k-points, bands at 6 k-points): 48 s on 16 vCPUs (AMD EPYC)."]}}